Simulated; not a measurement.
{"formula": "Ni3VSe3S", "space_group": "R3m", "property": "magnetocrystalline anisotropy and orbital moments", "method": {"name": "r²SCAN with spin–orbit coupling, in the projected form, by second variation, summed by tetrahedra, without the spins' canting", "program": "dft", "known_error": "On 20 ferromagnetic metals in our tests, given their measured structures and orders, it had the measured easy direction for 16 and the anisotropy constant within a factor of two for 10, but another order can reverse its sign. r²SCAN has no unique form for spins that can tilt. On 60 random magnets with small cells, in the DFT code but with smearing, older PAW data and coarser k-meshes, the spin–orbit part in its multicollinear form, which we trust less, differed from the projected form's by a median of 21%, and had the other sign for 6."}, "notes": ["The anisotropy is for 0 K, and includes the dipolar energy. We haven't tested the orbital moments against measurements.", "The remaining notes are on the crystal's structure and ground state.", "Without a U, r²SCAN can turn an insulating sulfide or selenide with moments into a metal, as r²SCAN did GaV₄S₈ in our tests, though most such metals had no gap in HSE06 either.", "r²SCAN can give a metal moments that are too large, or that the real one lacks, and can choose the wrong order."], "values": {"anisotropy_constant_MJ_per_m3": -0.3, "anisotropy_energy_meV_per_magnetic_atom": -0.097, "easy_plane_at_right_angles_to": "c", "direction_is_clear_of_the_k_point_error": true, "field_that_turns_it_out_of_the_plane_T": 3.4, "spin_magnetisation_T": 0.22, "orbital_moments_μB": {"spins along c": {"Ni": 0.055, "V": -0.007}, "spins along a": {"Ni": 0.058, "V": -0.003}}}, "structure": {"cell": {"a": 7.578, "c": 9.413}, "sites": [["Ni", "9b", 0.1626, 0.8374, 0], ["V", "3a", 0, 0, 0.1703], ["Se", "9b", 0.1685, 0.8315, 0.2509], ["S", "3a", 0, 0, 0.9364]], "relaxed_in": "r²SCAN", "starting_structure": "a calculated one from the Open Quantum Materials Database"}, "ground_state": {"method": "r²SCAN", "program": "dft", "energy_above_hull_meV_per_atom": 18, "magnetic_order": "ferromagnetic"}, "notes_on_the_results": {"notes": ["Spin–orbit coupling is added to the collinear state by second variation. In r²SCAN the spin moments within atomic spheres are Ni 0.73, V 0.06, Se 0.09, S 0.08 μB.", "The spins lie in the plane at right angles to c. Along c they cost 0.097 meV per magnetic atom more, so K = −0.299 MJ/m³, to within about 0.040 from the k-points and how they are summed.", "In meV per magnetic atom, the energy along a less that along c is made of −0.108 from spin–orbit coupling in second variation with smearing, +0.011 from removing the smearing and +0.000 from the dipolar fields between the atoms (without a sample's shape). Half the change in each element's spin–orbit energy is Ni −0.134, V −0.008, Se +0.024, S +0.014. That splits what two elements cause together equally between them, and would add up to the first part if second order were exact.", "Orbital moments are means over a site's atoms, projected on orthogonalised (Löwdin) atomic orbitals, in second variation, and positive where parallel to the atom's spin.", "As a magnet it has no easy axis, and so no magnetic hardness.", "The dipolar part is summed over the spin density of the run without spin–orbit coupling. It leaves out each atom's field on itself, taking an atom to be all the points that lie nearest to it.", "In its projected form, r²SCAN sees the spin density only along the direction that is being tested, so a tilt of the spins away from that direction has no exchange field. Symmetry lets the spins cant when they lie along some of these directions. The projected form leaves out the energy of that canting, which can exceed the whole anisotropy, and reverse its sign.", "The finest k-mesh has 2,048 points. The directions' energies are summed on it by tetrahedra, which have no smearing but converge more slowly with the k-mesh. The density, the spin and orbital moments and the elements' shares have a Gaussian smearing of 0.1 eV. The PAW data and the cutoff, of 528 eV, are the defaults of the DFT code."]}, "run_times": {"this_property": ["r²SCAN single point (8 atoms, 256 k-points, spin-polarised): 28 s on 4 vCPUs (Intel Xeon).", "NumPy and SciPy, dipolar sum over the spin density: 4 s on 4 vCPUs (Intel Xeon).", "r²SCAN single point with force-theorem magnetic anisotropy, continued from the converged state (8 atoms, 256 k-points, 2,048-point k-mesh for the non-self-consistent bands, spin-polarised): 3.0 min on 4 vCPUs (Intel Xeon).", "Together these used 14 vCPU-minutes."]}}